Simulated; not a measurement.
{"formula": "Ag3In(AsO4)2", "space_group": "C2/m", "property": "Seebeck coefficient against doping and temperature", "of": {"carriers": "holes"}, "method": {"name": "Boltzmann equation at a constant relaxation time, on HSE06's bands with spin–orbit coupling, as our own script fitted them to its levels and r²SCAN's", "program": "The DFT code and BoltzTraP2 26.3.1", "known_error": "In our tests on 16 doped crystals with gaps under 1 eV in r²SCAN, it missed 66 measured coefficients by 20 μV/K in the median, and nine in ten by under 70."}, "notes": ["BoltzTraP2 interpolated the bands from 200 k-points that symmetry leaves distinct, and misses further points near the edges by about 1 meV.", "Each mass is that of one parabolic band with as many holes and the same conductivity or Seebeck coefficient.", "The values without an axis are for grains of all orientations side by side. In so low a symmetry the axes are the conductivity's principal ones, which are found anew at each doping and temperature.", "While one sign of carrier conducts, the coefficient depends on how the relaxation time changes with energy, and not on its length. The second set of values has scattering in proportion to the density of states, which in doped crystals missed measurements by more, nearly always falling short, and sometimes had the wrong sign.", "The highest power factor is sought among the dopings of 10¹⁷ to 10²¹ per cm³ that give the coefficient the carriers' own sign, and leave the Fermi level within 0.5 eV of the gap.", "Doping only moves the Fermi level in the static crystal's bands, which is crude at 10²¹ per cm³. Phonon drag and polarons are left out, and whether the crystal can be so doped or so heated isn't calculated.", "The remaining notes are on the crystal's structure and ground state.", "r²SCAN puts Cu's and Ag's filled d levels too high, so such a compound's gap is typically 0.8 to 1.5 eV too narrow, and can close."], "values": {"net_doping_per_cm3": [1e+18, 1e+19, 1e+20, 1e+21], "seebeck_coefficient_microvolt_per_K": {"300 K": [709, 511, 314, 133], "600 K": [772, 573, 375, 177], "900 K": [794, 596, 397, 196]}, "seebeck_coefficient_with_scattering_by_density_of_states_microvolt_per_K": {"300 K": [645, 447, 252, 85], "600 K": [742, 544, 346, 160], "900 K": [788, 590, 392, 199]}, "seebeck_coefficient_by_axis_microvolt_per_K": {"best conducting": {"300 K": [707, 509, 313, 131], "600 K": [769, 570, 372, 174], "900 K": [792, 593, 395, 194]}, "second": {"300 K": [722, 524, 328, 142], "600 K": [777, 579, 381, 181], "900 K": [796, 597, 398, 196]}, "third": {"300 K": [691, 493, 297, 120], "600 K": [771, 573, 375, 182], "900 K": [801, 602, 404, 206]}}, "conductivity_over_relaxation_time_1e18_per_ohm_m_s": {"300 K": [0.0069, 0.069, 0.67, 5.7], "600 K": [0.0045, 0.045, 0.45, 4.0], "900 K": [0.0034, 0.033, 0.33, 3.0]}, "conductivity_over_relaxation_time_by_axis_1e18_per_ohm_m_s": {"best conducting": {"300 K": [0.012, 0.12, 1.2, 10], "600 K": [0.008, 0.08, 0.79, 7.0], "900 K": [0.0059, 0.059, 0.58, 5.3]}, "second": {"300 K": [0.0053, 0.053, 0.53, 4.8], "600 K": [0.0038, 0.038, 0.38, 3.4], "900 K": [0.0029, 0.029, 0.28, 2.6]}, "third": {"300 K": [0.0029, 0.029, 0.28, 2.0], "600 K": [0.0017, 0.017, 0.17, 1.5], "900 K": [0.0013, 0.013, 0.13, 1.2]}}, "fermi_level_below_the_valence_band_top_eV": {"300 K": [-0.15, -0.09, -0.03, 0.04], "600 K": [-0.37, -0.25, -0.13, 0.0], "900 K": [-0.6, -0.42, -0.24, -0.05]}, "conductivity_mass_in_electron_masses": {"300 K": [4.1, 4.1, 4.2, 5.0], "600 K": [6.2, 6.2, 6.3, 7.1], "900 K": [8.4, 8.4, 8.5, 9.3]}, "seebeck_mass_in_electron_masses": {"300 K": [5.3, 5.3, 5.3, 5.1], "600 K": [4.3, 4.3, 4.3, 3.9], "900 K": [3.4, 3.4, 3.4, 3.1]}, "highest_power_factor_over_relaxation_time_1e10_W_per_m_K2_s": {"300 K": 11, "600 K": 13, "900 K": 12}, "doping_at_that_power_factor_per_cm3": {"300 K": 6e+20, "600 K": 8e+20, "900 K": 1e+21}, "seebeck_coefficient_at_that_power_factor_microvolt_per_K": {"300 K": 170, "600 K": 193, "900 K": 199}, "gap_of_these_bands_eV": 2.0}, "structure": {"cell": {"a": 9.048, "b": 5.743, "c": 7.259, "beta": 92.7}, "sites": [["Ag", "2a", 0, 0, 0], ["Ag", "4i", 0.3215, 0, 0.8123], ["In", "2c", 0, 0, 0.5], ["As", "4i", 0.3443, 0, 0.2963], ["O", "4i", 0.2388, 0, 0.4816], ["O", "4i", 0.2386, 0, 0.1002], ["O", "8j", 0.0391, 0.2657, 0.7072]], "relaxed_in": "r²SCAN", "starting_structure": "a calculated one, made by putting other elements into a structure from the Materials Project or the Crystallography Open Database and relaxing it with the learned potential PET-OMat"}, "ground_state": {"method": "r²SCAN", "program": "dft", "energy_above_hull_meV_per_atom": 10, "magnetic_order": "none"}, "notes_on_the_results": {"notes": ["The bands are r²SCAN's, corrected by a fit to HSE06's own levels at 38 k-points. Near the edges the fit misses a point that is left out of it by about 2 meV, on average.", "The bands have a gap of 2.00 eV, against a gap of 0.81 eV in r²SCAN with spin–orbit coupling.", "Within 0.3 eV of their top, the valence bands have maxima at a point near k = (0.01, 0.54, −0.5) (2 valleys). Here k is in the reciprocal axes of the conventional cell. Valleys with a barrier of under 15 meV between them count as one."]}, "run_times": {"this_property": ["r²SCAN+SOC single point with band energies, 5 runs (14 atoms, 100 k-points): from 15 s (bands at 8 k-points) to 37 s (bands at 58 k-points) on 16 vCPUs, summing to 2.2 min.", "Gaussian-process model of a hybrid's correction to the bands, 3 runs: 1 to 3 s each on 4 vCPUs, summing to 6 s.", "HSE06+SOC single point with band energies, 2 runs (14 atoms, 18 k-points, light settings): 61 s (bands at 12 k-points) and 84 s (bands at 18 k-points) on 16 vCPUs (AMD EPYC).", "BoltzTraP2, band interpolation and Boltzmann transport (14 atoms, 8 bands, 200 irreducible k-points): 6 s on 4 vCPUs (Intel Xeon).", "BoltzTraP2, band interpolation and search for valleys (14 atoms, 8 bands, 200 irreducible k-points): 2 s on 4 vCPUs (Intel Xeon).", "Together these used 76 vCPU-minutes."]}}